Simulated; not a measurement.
{"formula": "TlIn2AlF6", "space_group": "P-1", "property": "refractive index and optical absorption", "method": {"name": "r²SCAN by independent particles, moved to HSE06's gap, without excitons, local fields, phonons or spin–orbit coupling", "program": "dft", "known_error": "In our tests on 54 crystals with direct gaps over 1.2 eV, it missed the refractive index measured below the gap by 3% on average, while Abbe numbers were about a quarter too high, and absorption near the edge was often only half the measured."}, "notes": ["If p, d or f levels of Tl form a band edge, spin–orbit coupling mixes them, which can shrink the spread between polarisations.", "The onsets share the error of HSE06's gap. In our tests on 150 semiconductors to which it gave 1 to 4 eV, HSE06 missed the measured gap by 0.3 eV on average, and was up to about 1 eV too narrow in ionic ones.", "In our tests on five halides of Tl or Pb, HSE06's gap with the coupling was 0.4 to 1.0 eV narrower than the measured one.", "Coordinates of k are in the reciprocal axes of the conventional cell.", "The remaining notes are on the crystal's structure and ground state.", "Without spin–orbit coupling, the gap in r²SCAN of a halide of Tl or Pb is typically about 10% too narrow.", "With spin–orbit coupling a gap in r²SCAN is usually too narrow, so it needn't be nearer the real one than the gap without."], "caution": "Some of these results are doubtful; see the notes after them.", "structure": {"cell": {"a": 5.523, "b": 5.573, "c": 6.704, "alpha": 71.84, "beta": 70.37, "gamma": 62.24}, "sites": [["Tl", "1a", 0, 0, 0], ["In", "2i", 0.2368, 0.2424, 0.2792], ["Al", "1h", 0.5, 0.5, 0.5], ["F", "2i", 0.2206, 0.3699, 0.6091], ["F", "2i", 0.2578, 0.8318, 0.5782], ["F", "2i", 0.3985, 0.6159, 0.2484]], "relaxed_in": "r²SCAN", "starting_structure": "a calculated one from the Alexandria database"}, "values": {"refractive_index_at_long_wavelengths": 2.02, "electronic_permittivity": 4.1, "refractive_index_at_589_nm": 2.17, "refractive_index_at_589_nm_by_polarisation": {"at 46° from c": 1.97, "at 49° from b": 2.1, "at 25° from a": 2.43}, "birefringence_at_long_wavelengths": 0.311, "birefringence_at_589_nm": 0.456, "abbe_number": 7.9, "onset_of_direct_absorption_at_1_per_μm_eV": 3.18, "onset_above_band_gap_eV": 0.32, "onset_of_direct_absorption_at_10_per_μm_eV": 3.25, "direct_absorption_at_589_nm_per_μm": 0, "efficiency_of_an_ideal_solar_cell_0.5_μm_thick_by_direct_absorption_percent": 2.6}, "ground_state": {"method": "r²SCAN", "program": "dft", "energy_above_hull_meV_per_atom": 49, "magnetic_order": "none"}, "notes_on_the_results": {"notes": ["Every transition is moved up by 0.45 eV, which makes the least direct gap 3.18 eV, as in HSE06. The band gap in HSE06 is 2.85 eV, and without phonons nothing is absorbed between the two.", "The transition across r²SCAN's least direct gap, at a point near k = (−0.1, 0.3, 0.47), is allowed: its Kane energy 2|p|²/m is 2.02 eV, as a mean over polarisations.", "Some polarisation reaches 1 per μm at 3.18 eV, and at 3.42 eV all of them do, a spread of 0.24 eV. The first polarisation lies at 29° from a and the last at 52° from c, 86° apart.", "Up to 10 eV, the mean ε₂, smoothed by 0.1 eV, has peaks of 6.3 at 4.3 eV and 3.4 at 7.0 eV.", "Sunlight (AM1.5G) offers 2.7 mA/cm² above the band gap of 2.85 eV, of which a film 500 nm thick on a mirror, with no reflection at its front, absorbs 1.1 by direct transitions. With only the radiative loss of a perfect absorber with that gap, a film's efficiency would be 2.6%. With so indirect a gap a real film also absorbs with a phonon's help, as silicon does, and could be far more efficient.", "Spin–orbit coupling, which is left out, narrows the least direct gap by 0.13 eV, and may move the onsets by as much.", "The remaining notes are on the crystal's structure and ground state.", "The crystal's relaxation moved far from the starting structure."]}, "run_times": {"this_property": ["HSE06 single point with band energies (10 atoms, 60 k-points, bands at 13 k-points): 17 s on 16 vCPUs (Intel Xeon).", "r²SCAN single point with independent-particle optics (10 atoms, 100 k-points, 77 bands, k·p interpolation between the k-points): 25 s on 4 vCPUs (AMD EPYC).", "r²SCAN single point with independent-particle optics (10 atoms, 100 k-points, 1 k-point for the optics, 18 empty bands): 9 s on 4 vCPUs (AMD EPYC).", "Together these used 6.8 vCPU-minutes."]}}